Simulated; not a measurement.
{"material": "amorphous Ga₀.₆Ti₀.₄O₁.₇ on monolayer WSe₂", "family": "amorphous insulators on monolayer channels", "design": {"channel": "WSe2", "host": "Ga", "guest": "Ti", "share": 0.4, "nitrogen": 0}, "what": "one cell of amorphous Ga₀.₆Ti₀.₄O₁.₇", "formula": "Ga26Ti17O73", "method": "Quenched from the melt with the learned potential PET-MAD, which also gave the vibrations, and relaxed with its cell in r²SCAN (our DFT code). The gap with vibrations is from one snapshot, so its difference from the gap at rest is noisy. A gap is at Γ. It passes over one filled level for every 20 anions, and up to as many empty ones that are spread over fewer than ten atoms. The optical permittivity is from r²SCAN in VASP.", "check_against_measurements": {"summary": "This method failed its check, against 20 barriers for holes by photoemission on MoS₂ and WS₂ of one or more layers. A change of insulator was 1.31 eV off (root mean square), where 0.5 was allowed and predicting no change gives 1.28. The values were 1.0 eV off, and the worst, one each of TiO₂ and ZnO, 2.5 eV. Three changes of channel on silica were 0.95 eV off, against 0.57. Six conduction edges by internal photoemission were from 0.4 eV too low to 1.4 eV too high. These figures are from before hydrogen was tethered to the anions in the melt. The channel's gap, which the barrier for electrons subtracts, is unchecked, as are the density, the permittivity and the bonds.", "properties": {}}, "caveats": ["By our own rule, a cell is partly crystallised if its cations' strongest Bragg peak is over half a perfect crystal's. Glassy ones have 0.15 to 0.4 of it, and some lie between.", "The hybrid's gaps of these glasses can miss those of real films by about 2 eV either way. Silica's is 9.9 eV against a measured 8.9 (Afanas'ev and Stesmans, 2000)."], "quench_ps": 14.7, "partly_crystallised": false, "density_g_cm3": 4.082, "optical_permittivity_zz": 3.696, "gap_ev": {"r2scan": 3.617, "hse06": 4.88, "dielectric_dependent_pbe0": 5.857, "dielectric_dependent_pbe0_with_vibrations": 5.643}, "cations": {"Ga": {"anions_around": 4.385, "median_bond_angstrom": 1.874}, "Ti": {"anions_around": 5.294, "median_bond_angstrom": 1.923}}, "largest_force_left_ev_angstrom": 0.053, "structure_from_learned_potential": {"lattice_angstrom": [[11.591, 0.0, 0.0], [0.0, 11.591, 0.0], [0.0, 0.0, 11.591]], "sites_fractional": [["O", 0.6923, 0.0633, 0.8258], ["O", 0.8463, 0.0962, 0.9779], ["O", 0.0192, 0.9923, 0.0767], ["O", 0.633, 0.3549, 0.9478], ["Ga", 0.3837, 0.5012, 0.1205], ["Ga", 0.8617, 0.0124, 0.1254], ["Ga", 0.9348, 0.2667, 0.0999], ["Ga", 0.9423, 0.8845, 0.4128], ["O", 0.0737, 0.7517, 0.7786], ["O", 0.6967, 0.5878, 0.9715], ["O", 0.6973, 0.9802, 0.1396], ["Ga", 0.2852, 0.6589, 0.574], ["O", 0.6456, 0.1872, 0.0793], ["O", 0.4908, 0.2541, 0.8017], ["Ga", 0.9425, 0.0476, 0.8593], ["Ti", 0.852, 0.1729, 0.374], ["Ga", 0.5883, 0.3328, 0.125], ["O", 0.9249, 0.4031, 0.1742], ["O", 0.3203, 0.0473, 0.5245], ["Ga", 0.9934, 0.8613, 0.6903], ["O", 0.9018, 0.8654, 0.1905], ["Ga", 0.0783, 0.5969, 0.7446], ["O", 0.4533, 0.8776, 0.5535], ["Ga", 0.3811, 0.7322, 0.9661], ["O", 0.6414, 0.7152, 0.6964], ["O", 0.7368, 0.2616, 0.7703], ["Ga", 0.787, 0.7628, 0.2328], ["O", 0.8445, 0.3125, 0.9691], ["O", 0.2509, 0.6554, 0.9197], ["O", 0.8949, 0.3666, 0.6161], ["O", 0.1308, 0.9483, 0.6966], ["O", 0.2987, 0.8764, 0.9162], ["O", 0.7832, 0.1656, 0.5419], ["Ga", 0.8566, 0.2222, 0.6699], ["O", 0.5302, 0.4793, 0.4308], ["O", 0.4424, 0.8197, 0.0889], ["O", 0.2151, 0.5549, 0.6714], ["O", 0.808, 0.7951, 0.3891], ["O", 0.9276, 0.4907, 0.4069], ["Ga", 0.7649, 0.4458, 0.927], ["Ti", 0.2078, 0.509, 0.9414], ["Ti", 0.7195, 0.1955, 0.9323], ["O", 0.4896, 0.7211, 0.8442], ["Ti", 0.6943, 0.92, 0.7792], ["O", 0.6805, 0.8395, 0.916], ["O", 0.763, 0.3315, 0.3587], ["O", 0.1006, 0.0593, 0.8894], ["O", 0.6709, 0.4611, 0.1736], ["Ti", 0.4682, 0.38, 0.8853], ["O", 0.2974, 0.1274, 0.9909], ["Ti", 0.1546, 0.096, 0.0412], ["Ga", 0.6125, 0.3435, 0.4047], ["Ti", 0.2409, 0.3833, 0.6628], ["O", 0.653, 0.7519, 0.1479], ["O", 0.2105, 0.7884, 0.5088], ["O", 0.3809, 0.3743, 0.6087], ["O", 0.475, 0.0227, 0.2229], ["O", 0.828, 0.6132, 0.2344], ["Ti", 0.1864, 0.7268, 0.346], ["Ga", 0.3603, 0.9168, 0.1882], ["O", 0.5368, 0.4934, 0.7747], ["Ti", 0.6023, 0.1005, 0.2263], ["O", 0.3324, 0.0525, 0.7586], ["Ga", 0.6071, 0.6018, 0.1134], ["O", 0.3144, 0.4189, 0.8552], ["O", 0.866, 0.1566, 0.2047], ["O", 0.3221, 0.7669, 0.7021], ["O", 0.7114, 0.9043, 0.5909], ["Ti", 0.4289, 0.0238, 0.6336], ["O", 0.4494, 0.6277, 0.5839], ["O", 0.217, 0.979, 0.1538], ["O", 0.8987, 0.0314, 0.4045], ["Ga", 0.935, 0.6454, 0.4837], ["Ga", 0.2112, 0.8358, 0.7916], ["O", 0.8771, 0.9188, 0.7843], ["O", 0.6162, 0.3545, 0.5743], ["Ga", 0.8289, 0.5107, 0.6475], ["O", 0.9699, 0.1387, 0.7316], ["O", 0.5182, 0.9987, 0.9752], ["O", 0.306, 0.6207, 0.406], ["O", 0.5804, 0.724, 0.4146], ["Ga", 0.1616, 0.1003, 0.7444], ["Ga", 0.315, 0.9015, 0.4673], ["Ti", 0.8275, 0.4652, 0.2687], ["Ga", 0.5027, 0.4734, 0.6022], ["Ga", 0.6863, 0.0422, 0.519], ["Ga", 0.7022, 0.7572, 0.513], ["O", 0.1905, 0.2476, 0.7125], ["O", 0.9824, 0.2485, 0.4137], ["O", 0.4708, 0.5909, 0.0143], ["Ti", 0.482, 0.7764, 0.6854], ["Ga", 0.3771, 0.0195, 0.911], ["O", 0.0559, 0.666, 0.3868], ["O", 0.6759, 0.0799, 0.3646], ["Ti", 0.6177, 0.6237, 0.8304], ["O", 0.5291, 0.9219, 0.743], ["O", 0.0856, 0.8868, 0.3415], ["O", 0.5549, 0.2609, 0.2747], ["O", 0.0826, 0.2265, 0.0761], ["O", 0.5595, 0.1138, 0.5992], ["Ga", 0.6006, 0.2435, 0.6865], ["Ti", 0.0014, 0.3811, 0.4916], ["O", 0.1593, 0.7489, 0.184], ["O", 0.78, 0.6152, 0.5344], ["O", 0.4711, 0.5785, 0.2311], ["Ti", 0.4711, 0.6192, 0.3853], ["O", 0.0688, 0.5016, 0.8682], ["O", 0.7689, 0.5253, 0.7877], ["Ti", 0.5989, 0.8884, 0.046], ["Ti", 0.0818, 0.8824, 0.1837], ["O", 0.9514, 0.8054, 0.5519], ["O", 0.9774, 0.5729, 0.6261], ["O", 0.3294, 0.8423, 0.3231], ["O", 0.2328, 0.4886, 0.0941], ["O", 0.4459, 0.3646, 0.0591], ["O", 0.1476, 0.3912, 0.5313]]}, "structure_after_r2scan": {"lattice_angstrom": [[11.597, 0.18, -0.085], [0.18, 11.662, -0.19], [-0.085, -0.19, 11.421]], "sites_fractional": [["O", 0.6875, 0.0702, 0.8245], ["O", 0.8483, 0.0968, 0.9792], ["O", 0.0174, 0.9794, 0.0702], ["O", 0.6327, 0.3567, 0.9514], ["Ga", 0.3825, 0.5036, 0.1218], ["Ga", 0.8628, 0.0071, 0.1244], ["Ga", 0.9296, 0.2592, 0.1032], ["Ga", 0.9353, 0.8798, 0.3952], ["O", 0.0773, 0.7663, 0.7744], ["O", 0.6945, 0.583, 0.9707], ["O", 0.7, 0.9772, 0.137], ["Ga", 0.2832, 0.658, 0.5769], ["O", 0.6456, 0.1857, 0.0772], ["O", 0.4918, 0.2583, 0.8012], ["Ga", 0.947, 0.0471, 0.8611], ["Ti", 0.854, 0.1701, 0.3773], ["Ga", 0.5893, 0.333, 0.126], ["O", 0.9211, 0.3975, 0.1789], ["O", 0.3182, 0.0486, 0.5225], ["Ga", 0.9941, 0.8675, 0.6773], ["O", 0.9037, 0.8638, 0.2012], ["Ga", 0.0835, 0.61, 0.7518], ["O", 0.4429, 0.8758, 0.5576], ["Ga", 0.3793, 0.7339, 0.9635], ["O", 0.6382, 0.7098, 0.6918], ["O", 0.7367, 0.2663, 0.772], ["Ga", 0.7846, 0.7614, 0.2295], ["O", 0.8453, 0.3098, 0.9691], ["O", 0.2494, 0.6565, 0.9237], ["O", 0.9022, 0.3691, 0.6188], ["O", 0.1284, 0.9563, 0.6822], ["O", 0.2968, 0.8799, 0.9165], ["O", 0.7836, 0.1671, 0.5464], ["Ga", 0.8594, 0.23, 0.6737], ["O", 0.5294, 0.4777, 0.4285], ["O", 0.4442, 0.8191, 0.0881], ["O", 0.2158, 0.5572, 0.6742], ["O", 0.7884, 0.8125, 0.3837], ["O", 0.9337, 0.4857, 0.411], ["Ga", 0.7634, 0.4402, 0.9207], ["Ti", 0.2055, 0.5144, 0.9452], ["Ti", 0.7194, 0.196, 0.9319], ["O", 0.496, 0.7273, 0.85], ["Ti", 0.6961, 0.925, 0.7769], ["O", 0.6913, 0.8447, 0.9124], ["O", 0.7662, 0.3314, 0.3628], ["O", 0.1058, 0.0538, 0.8878], ["O", 0.669, 0.4618, 0.1785], ["Ti", 0.4672, 0.3859, 0.8869], ["O", 0.2957, 0.1259, 0.0011], ["Ti", 0.1561, 0.0877, 0.0457], ["Ga", 0.6146, 0.3414, 0.4047], ["Ti", 0.2422, 0.3853, 0.6666], ["O", 0.6529, 0.7488, 0.1408], ["O", 0.2057, 0.7854, 0.5093], ["O", 0.3803, 0.3734, 0.6087], ["O", 0.4778, 0.0202, 0.2272], ["O", 0.8274, 0.613, 0.2449], ["Ti", 0.1861, 0.7209, 0.3424], ["Ga", 0.3654, 0.9133, 0.1955], ["O", 0.5341, 0.4942, 0.7737], ["Ti", 0.6025, 0.0992, 0.2245], ["O", 0.329, 0.0514, 0.7591], ["Ga", 0.603, 0.5996, 0.1128], ["O", 0.3111, 0.4215, 0.8541], ["O", 0.8654, 0.1509, 0.2073], ["O", 0.3223, 0.7655, 0.7063], ["O", 0.7101, 0.9053, 0.5936], ["Ti", 0.4282, 0.0264, 0.6331], ["O", 0.4461, 0.6257, 0.5838], ["O", 0.2185, 0.974, 0.1588], ["O", 0.9003, 0.0295, 0.411], ["Ga", 0.9456, 0.6418, 0.4843], ["Ga", 0.2113, 0.8529, 0.7837], ["O", 0.8784, 0.9267, 0.7754], ["O", 0.6135, 0.3511, 0.5735], ["Ga", 0.8357, 0.5169, 0.6444], ["O", 0.9731, 0.1445, 0.7381], ["O", 0.5174, 0.9958, 0.9757], ["O", 0.3031, 0.616, 0.4045], ["O", 0.5764, 0.7209, 0.4206], ["Ga", 0.1521, 0.108, 0.741], ["Ga", 0.3029, 0.9005, 0.4708], ["Ti", 0.8244, 0.4646, 0.2742], ["Ga", 0.4994, 0.4715, 0.6007], ["Ga", 0.692, 0.0419, 0.5184], ["Ga", 0.7038, 0.7585, 0.5104], ["O", 0.1899, 0.2514, 0.7132], ["O", 0.988, 0.2388, 0.4141], ["O", 0.4669, 0.5839, 0.0097], ["Ti", 0.4819, 0.7779, 0.6871], ["Ga", 0.3753, 0.0194, 0.9128], ["O", 0.0553, 0.661, 0.3758], ["O", 0.6791, 0.082, 0.3635], ["Ti", 0.619, 0.6202, 0.8268], ["O", 0.5312, 0.9231, 0.743], ["O", 0.0883, 0.8824, 0.3407], ["O", 0.5569, 0.2608, 0.2727], ["O", 0.0782, 0.2149, 0.0862], ["O", 0.5602, 0.111, 0.5978], ["Ga", 0.6009, 0.2424, 0.6848], ["Ti", 0.0066, 0.3731, 0.491], ["O", 0.1638, 0.7433, 0.1775], ["O", 0.7877, 0.6194, 0.5283], ["O", 0.4708, 0.5848, 0.2299], ["Ti", 0.4692, 0.619, 0.3894], ["O", 0.0657, 0.5134, 0.8713], ["O", 0.767, 0.5219, 0.7827], ["Ti", 0.6014, 0.8855, 0.0422], ["Ti", 0.0884, 0.8786, 0.1808], ["O", 0.9506, 0.8041, 0.5387], ["O", 0.9797, 0.5818, 0.6334], ["O", 0.3297, 0.8362, 0.3257], ["O", 0.2308, 0.492, 0.0995], ["O", 0.4449, 0.3651, 0.0593], ["O", 0.1518, 0.3924, 0.5298]]}, "run_times": ["r²SCAN and HSE06 on the channel in our DFT code, 2 runs (3 to 12 atoms): 24 to 45 s each on 16 vCPUs (AMD EPYC, Intel Xeon).", "melt, quench and vibrations of the glass with PET-MAD, 6 runs (116 atoms): 2,229 to 3,043 s each on 4 vCPUs (AMD EPYC).", "r²SCAN relaxation of the glass in our DFT code, 6 runs (116 atoms): 221 to 448 s each on 16 vCPUs (AMD EPYC).", "levels of the glass in our DFT code, once with HSE06 and twice with dielectric-dependent PBE0, 6 runs (116 atoms): 527 to 951 s each on 16 vCPUs (AMD EPYC, Intel Xeon).", "melt and quench of the film with PET-MAD, 16 runs (147 atoms): 1,095 to 5,265 s each on 4 vCPUs (AMD EPYC, Intel Xeon).", "relaxation of the sheet on the film with PET-MAD and D3, 16 runs (183 atoms): 230 to 842 s each on 4 vCPUs (AMD EPYC, Intel Xeon).", "r²SCAN+rVV10 relaxation of the stack in our DFT code, 16 runs (183 atoms): 98 to 645 s each on 16 vCPUs (AMD EPYC, Intel Xeon)."]}